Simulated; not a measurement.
{"formula": "BiCuSCl2", "space_group": "Cmcm", "property": "refractive index and optical absorption", "method": {"name": "r²SCAN with spin–orbit coupling, by independent particles, with the shift that would give HSE06's gap without the coupling, and without excitons, local fields or phonons", "program": "dft", "known_error": "In our tests it missed 15 measured gaps of compounds of Tl, Pb or Bi by 0.4 eV on average, mostly too low, and eight refractive indices were 4% too high."}, "notes": ["Each transition is smeared by 0.1 eV, which limits how well an onset is placed.", "The remaining notes are on the crystal's structure and ground state.", "r²SCAN binds monovalent Cu in halides too weakly against divalent Cu and the metal, by 0.3 to 0.5 eV for each Cu atom in our tests against measurement. So it makes the real CuCl, CuBr and CuI unstable, and halides with less Cu too stable.", "The ground state's two gaps alone don't show whether spin–orbit coupling has inverted the bands.", "r²SCAN puts Cu's and Ag's filled d levels too high, so such a compound's gap is typically 1 to 2 eV too narrow, and can close.", "With spin–orbit coupling a gap in r²SCAN is usually too narrow, unless the bands are inverted, so it needn't be nearer the real one than the gap without."], "caution": "Some of these results are doubtful; see the notes after them.", "values": {"refractive_index_at_long_wavelengths": 2.8, "electronic_permittivity": 7.86, "refractive_index_at_589_nm": 3.33, "refractive_index_at_589_nm_by_polarisation": {"along a": 3.73, "along b": 3.3, "along c": 2.94}, "birefringence_at_long_wavelengths": 0.254, "birefringence_at_589_nm": 0.788, "abbe_number": null, "onset_of_direct_absorption_at_1_per_μm_eV": 1.49, "onset_above_band_gap_eV": 0.17, "onset_of_direct_absorption_at_10_per_μm_eV": 2.0, "direct_absorption_at_589_nm_per_μm": 14, "efficiency_of_an_ideal_solar_cell_0.5_μm_thick_by_direct_absorption_percent": 28.5}, "structure": {"cell": {"a": 4.04, "b": 12.805, "c": 8.482}, "sites": [["Bi", "4c", 0, 0.2971, 0.25], ["Cu", "4a", 0, 0, 0], ["S", "4c", 0, 0.9365, 0.25], ["Cl", "8f", 0, 0.3527, 0.5623]], "relaxed_in": "r²SCAN", "starting_structure": "a measured one from the Crystallography Open Database"}, "measured": ["The measured optical gap is 1.25 eV, at an unstated temperature, by diffuse reflectance, on a polycrystalline sample, taken here to be of the form with space group Cmcm (Shen et al., arXiv:2406.16744, 2024).", "A measured optical gap includes the effect of vibrations, which usually narrow it, by as much as 1 eV in the widest gaps. The exciton's binding lowers it too, and only some calculations include that. It can lie above a calculated one where the gap is indirect or forbidden, or where it is read from a Tauc plot, which depends on the kind of transition that is assumed."], "ground_state": {"method": "r²SCAN", "program": "dft", "energy_above_hull_meV_per_atom": 31, "magnetic_order": "none"}, "notes_on_the_results": {"notes": ["Every transition is moved up by 0.86 eV, which without the coupling would make the least direct gap 1.63 eV, as in HSE06. The coupling narrows r²SCAN's least direct gap by 0.29 eV, to 0.48 eV, which the shift makes 1.34 eV. It narrows r²SCAN's band gap by 0.31 eV, and the same change turns the 1.63 eV in HSE06 into 1.32 eV.", "The absorption at 589 nm is rough: near that height above the edge, a sum on this k-mesh without the coupling is up to 20% off the converged absorption. The absorption that is given below without the coupling is the converged one.", "Some polarisation reaches 1 per μm at 1.43 eV, and at 1.56 eV all of them do, a spread of 0.14 eV. By axis, it is first reached at 1.56 eV along a, 1.43 eV along b and 1.51 eV along c.", "Up to 8 eV, the mean ε₂, smoothed, has peaks of 6.5 at 2.6 eV, 8.4 at 4.9 eV and 8.1 at 6.9 eV.", "Light of 589 nm lies above the direct gap, so the index there is the real part of a complex one, which we haven't tested and which can change fast with the wavelength. The mean index doesn't rise from 656 nm to 486, where it is 3.32 and 3.02, so it has no Abbe number.", "Sunlight (AM1.5G) offers 35.5 mA/cm² above the band gap of 1.32 eV, of which a film 500 nm thick on a mirror, with no reflection at its front, absorbs 30.4. With only the radiative loss of a perfect absorber with that gap, a film's efficiency would be 28.5%. That is as uncertain as the absorption near the edge.", "Without the coupling, by the same functional and shift, absorption would reach 1 per μm at 2.09 eV, which is 0.46 eV above its band gap of 1.63 eV; the spread between polarisations would be 0.31 eV; at 589 nm the absorption would be 1.0 per μm and the index 2.98; a film's efficiency would be 18.3%.", "The shift exceeds the unshifted direct gap with the coupling, so the strength of the absorption near the edge is uncertain."]}, "run_times": {"this_property": ["r²SCAN single point (10 atoms, 162 k-points): 26 s on 4 vCPUs (AMD EPYC).", "HSE06 single point with band energies (10 atoms, 96 k-points, bands at 1 k-point): 28 s on 16 vCPUs (AMD EPYC).", "r²SCAN+SOC single point with band energies (10 atoms, 80 k-points, with a search for the band edges over many further k-points): 18 s on 16 vCPUs (AMD EPYC).", "r²SCAN+SOC ground state and band symmetries (10 atoms, 144 k-points): 50 s on 16 vCPUs (AMD EPYC).", "r²SCAN+SOC single point with independent-particle optics (10 atoms, 144 k-points, 3,888-point k-mesh for the optics, 84 empty bands): 17 min on 32 vCPUs (AMD EPYC).", "r²SCAN single point with independent-particle optics (10 atoms, 144 k-points, 3,888-point k-mesh for the optics, 42 empty bands): 2.1 min on 16 vCPUs (AMD EPYC).", "r²SCAN single point with independent-particle optics (10 atoms, 144 k-points, 42 empty bands): 2.8 min on 4 vCPUs (AMD EPYC).", "Together these used 10 vCPU-hours."]}}